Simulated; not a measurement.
{"film": "amorphous Ga–Zn oxide (Ga:Zn = 2:1)", "defect": "a proton", "series": "Protons in whole cells of amorphous In–Ga–Zn oxides, from film to film", "method": "Plane-wave PAW DFT in our DFT code, at the one k-point (¼, ¼, ¼) and at the film's own fixed lattice. r²SCAN found the structures, with the middle of a smooth cutoff at 330 eV in the searches and then at 540 eV. HSE06, DD-PBE0 and HISS are single points at those structures, at 510 eV. DD-PBE0 has 1/ε∞ = 0.313 of exact exchange, by the film's calculated ε∞, and HISS is a double range-separated hybrid. An even number of electrons was relaxed without spin, and then tested for a lower magnetic state in r²SCAN, but not in the hybrids. \"HSE06, relaxed\" has each structure converged again in HSE06. The search alone was at the k-point (½, ½, ½). A site is named by the metals about its O in the perfect film. The proton was relaxed from three starts on every O, and from more on the lower ones, with no anneal of the film. The hydride was relaxed in holes throughout the cell, and again about the lowest. A minimum or a hop wasn't kept if its atoms that move over 0.5 Å are 20 or more, and form a chain across the cell, and so join their own images. A glass can relax for good when it's disturbed. So at low or limiting minima the defect was undone and the film relaxed, and any gain of over 0.05 eV was added back there, and at each minimum that is nearer to that film than to the first. That test can miss a gain, so a low site may still owe some of its depth to one. It can also find a gain that a form hadn't taken, which puts that form too high. At −1, H was also searched throughout the cell as a hydroxyl beside two electrons that metals trap, mostly by drawing two metals together as the O between them made way. That search was at (¼, ¼, ¼), and passed over any form whose undoing left the glass itself lower. Each such form has its own correction for images. It had no hops, so how fast it arises is unknown. Hops between those minima were then tried in rounds, the likeliest to carry the flow first, by nudged elastic bands or from guessed saddles, and each saddle was converged and relaxed down both sides. It gets the lesser of their gains, and lies no lower than either. A converged elastic band also joins its own ends, at its top, and a low one that failed to was run longer, with twice the images. A band can step over a narrow saddle or a gain, or pass through a minimum or a hop that spans the cell, and so may join its ends too low. The search paired only minima whose O lie within 3.5 Å in the perfect film, and tried at most two hops between two O. But the film can shift two O together, so a last stage also allowed pairs whose O lie further apart, and any hop that was guessed to be low. It tried those that were likely to lower the way across, in up to six rounds. The long-range barrier is the top of the lowest way that was found from a site to its own periodic image, over the cell's lowest site, without the zero-point energy. The diffusivity D is that of one defect in equilibrium on the whole periodic network, as the mean of three axes. The search aims at the lowest way in any direction, so D is often that of one channel, which repeats from cell to cell. Rates are from harmonic transition-state theory with quantum modes and no thermal expansion, times Skodje and Truhlar's tunnelling factor for a parabolic barrier. A prefactor is one saddle's rate divided by exp(−barrier/kT), so it includes the zero-point energy, which the barrier leaves out. Every method's rate has r²SCAN's prefactor, in which any other mode within 15 cm⁻¹ of zero counts as 15. The modes are the whole cell's, at the search's settings. A site's share of the time includes its vibrations' free energy, and a rate from the lowest site counts only for that site's share. Only the sites and saddles that matter most were converged at 540 eV, and have their own hybrids and modes. The rest keep the search's energies, moved as those moved on average, though a hybrid can reorder them by a few tenths of an eV. A linear fit of ours, of the hybrids' energies to interatomic distances, then picked any further minima of charge +1 that a hybrid might put under the lowest, and up to three of those were converged too. One was passed over if it lay in another relaxed film, or if its own or a neighbour's undoing showed a gain in r²SCAN, or by that fit one of over half its depth in a hybrid. No value is the fit's. It also picked saddles to converge, where their assumed heights made a hybrid's way across seem too low or too high. A step's free energy is never taken as lower than that of either end. Where unconverged minima more than halved D in that way, the weightiest were converged too. A missed hop would make D too low, and a missed deeper site too high. A real film also has rarer and deeper sites than one cell, and other defects that trap, so fewer defects should move more slowly there. A formation energy has the Fermi level at the same method's conduction edge, with the atoms at rest, counts O from ½O₂ and H from ½H₂, and has Kumagai and Oba's correction for a charge's images, as the mean over the cell's converged structures at that charge. The level is the Fermi level at which the lowest forms that were found at the two charges tie, wherever they lie in the cell. It's counted from that edge, so one in the gap is negative. D at the edge is for the Fermi level at the conduction edge, if the proton freely becomes the cell's lowest hydride or, where that was searched, its lowest hydroxyl beside two trapped electrons, which are assumed not to move. It counts H's own three modes in each. A hydride can in fact hop, which may raise it by several decades where the (+1/−1) level is in the gap, while a lower form at −1 would lower it. In, Ga and Zn count as bonded to O within 2.65, 2.35 and 2.5 Å, and to H within 2.45, 2.2 and 2.25. A bond to O is broken or made if it passes that by 0.15 Å on both sides.", "film's_making": "The film is modelled by 8 cubic, periodic and stoichiometric cells of 168 atoms, with no surface and no hydrogen of their own. A learned potential cooled each from a melt, at 10 K/ps from 1,900 to 700 K, at no pressure. r²SCAN relaxed the cells to zero pressure, though a cube keeps a shear stress of about 1 GPa, and aged them: it put a vacancy (neutral, and +2) or a proton at each O, or a hydride beside each metal atom, relaxed, undid that and relaxed again, and kept any form that was over 0.04 eV lower with no O–O or metal–metal bond. A wider search can still find lower ones. A sputtered or ALD film isn't made so, and its structure may differ.", "known_errors": "In six cells of different compositions, r²SCAN's search went on with more starts at every O and about 70% more hops, but within its limits on which minima it pairs. That moved the barrier by at most 0.04 eV (3%), and D at 300 °C by at most 0.4 of a decade. An anneal by a learned potential, of 32 ps at up to 900 K, then led to a deeper site in two, by 0.12 and 0.18 eV (9 and 15% of the barrier, and about a decade in D), or in all six, by up to 0.5, if changes that span the cell count. In 14 cells the lowest site and the two weightiest saddles were converged again in a cell eight times as large, in r²SCAN at the lower cutoff and with no new search. The heights of 27 saddles moved by 0.12 eV (root mean square; 9% of the mean barrier), and by up to 0.3, while 1 didn't converge. None of those cells was of lowered density. Some of a site's depth in a hybrid may be a gain of the film's that r²SCAN lacks. The remaining tests were of single hops in such films. At the full cutoff and with opposite finite differences, 12 hops' r²SCAN prefactors moved by 0.08 of a decade (root mean square; 20%), but the harmonic approximation itself wasn't tested. At the same structures, 31 r²SCAN barriers differed in VASP by 0.05 eV (root mean square; 6%). Against the RPA at the same structures, 36 barriers of defects with H were on average 12% lower in r²SCAN, and 7 to 8% in HSE06 and DD-PBE0, while HISS's scattered by 12%. For 24 of bare vacancies, the root mean square difference was 5% in HSE06 and DD-PBE0, 10% in r²SCAN and 14% in HISS.", "lab_check": "For H⁺ in crystalline In₂O₃, HSE06's diffusivity at 450 °C was 6 times the measured one, within our bar of 30 times, but its activation energy was 44% (0.21 eV) too high, which misses our bar of 25%. In amorphous InGaZnO₄, HSE06's diffusivity (a geometric mean of eight cells) was off from four measured ones by a factor of 12 (from the logarithms' root mean square), within the bar of 30, being about 12 times too low at 100 °C and 19 times too high at 400. Its activation energy was 54% (0.44 eV) over the slope through those four, which misses the bar of 25%, and the other methods' were 46 to 68% over. The search was widened after the first comparison, in which HSE06 had a factor of 14 and 61%. The four are from one study, by way of a later paper's figure, of films rich in H whose ratio we took to be 1:1:1, and don't lie on one line: deuterium's slope up to 200 °C is 0.89 eV, and H's from 300 °C is 1.29. In crystalline ZnO, where we set no bar as measured slopes disagree, HSE06's diffusivity at 300 °C was about 85 times two measured ones, which traps may lower. Models of films' anneals and transistors' drift that were built on like calculations have missed their tests against measurements.", "cell": {"name": "cell 3", "atoms": "Ga48 Zn24 O96", "side_Å": 12.69, "film's_density_g/cm³": 5.08, "defects_per_cm³": "5e+20"}, "search": "433 relaxations and 366 tried hops (6 of them in the last stage) gave 299 minima and 277 saddles that were kept. Of those, 6 sites and 13 tops were converged at 540 eV and kept, which in r²SCAN at 300 °C have 98% of the defect's time and 85% of the resistance. The main ones are given.", "lowest_sites": [{"site": "O 155 (Ga2Zn)", "hydrogen": [{"nearest_O_Å": 0.989, "next_O_Å": 1.62, "between_those_O_Å": 2.6, "nearest_O's_metals": "Ga at 1.88 Å (5 O), Zn at 1.90 Å (4 O)", "Bader_charge_e": 0.64}], "film's_change": {"furthest_move": "O by 1.38 Å", "move_over_0.5_Å": "6 O, 3 Zn and 1 Ga", "bonds_broken": "1 Ga–O and 4 Zn–O", "bonds_made": "2 Ga–O and 4 Zn–O"}, "over_the_lowest_eV": {"r²SCAN": 0.0, "HSE06": 0.0, "DD-PBE0": 0.0, "HISS": 0.0, "HSE06, relaxed": 0.0}, "share_of_the_defect's_time_in_r²SCAN": {"100 °C": "3%", "400 °C": "1%"}, "notes": ["This site came from another search of the cell, and was added once this one had ended. No hop from it or form at −1 about it was tried here, so the long-range barrier and D hold only once it's in equilibrium with the other sites. The lowest way out of it that a search at a single site found was 0.85 eV high in r²SCAN."]}, {"site": "O 137 (GaZn2)", "hydrogen": [{"nearest_O_Å": 1.0, "next_O_Å": 1.57, "between_those_O_Å": 2.56, "nearest_O's_metals": "Ga at 1.89 Å (4 O), Zn at 2.10 Å (4 O)", "Bader_charge_e": 0.62}], "film's_change": {"furthest_move": "Zn by 1.04 Å", "move_over_0.5_Å": "1 Zn and 1 O", "bonds_broken": "2 Zn–O", "bonds_made": "2 Zn–O"}, "over_the_lowest_eV": {"r²SCAN": 0.02, "HSE06": 0.11, "DD-PBE0": 0.19, "HISS": 0.33, "HSE06, relaxed": 0.11}, "share_of_the_defect's_time_in_r²SCAN": {"100 °C": "53%", "400 °C": "18%"}}, {"site": "O 137 (GaZn2)", "hydrogen": [{"nearest_O_Å": 0.989, "next_O_Å": 1.67, "between_those_O_Å": 2.63, "nearest_O's_metals": "Ga at 1.90 Å (4 O), Zn at 2.12 Å (5 O)", "Bader_charge_e": 0.61}], "film's_change": {"furthest_move": "Zn by 1.01 Å", "move_over_0.5_Å": "1 Zn", "bonds_broken": "1 Zn–O", "bonds_made": "1 Zn–O"}, "over_the_lowest_eV": {"r²SCAN": 0.09, "HSE06": 0.18, "DD-PBE0": 0.27, "HISS": 0.42, "HSE06, relaxed": 0.18}, "share_of_the_defect's_time_in_r²SCAN": {"100 °C": "25%", "400 °C": "23%"}}, {"site": "O 157 (Ga2Zn)", "hydrogen": [{"nearest_O_Å": 0.973, "next_O_Å": 1.94, "between_those_O_Å": 2.82, "nearest_O's_metals": "Ga at 1.89 Å (5 O), Zn at 2.09 Å (5 O)", "Bader_charge_e": 0.61}], "film's_change": {"furthest_move": "Zn by 0.82 Å", "move_over_0.5_Å": "1 Zn", "bonds_made": "1 Zn–O"}, "over_the_lowest_eV": {"r²SCAN": 0.15, "HSE06": 0.25, "DD-PBE0": 0.32, "HISS": 0.4, "HSE06, relaxed": 0.25}, "share_of_the_defect's_time_in_r²SCAN": {"100 °C": "15%", "400 °C": "42%"}}], "lowest_way_across_in_r²SCAN": {"steps": 12, "sites": "O 120 (Ga2Zn), O 139 (Ga2Zn), O 159 (Ga2Zn), O 145 (Ga2Zn), O 157 (Ga2Zn), O 81 (GaZn2), O 120 (Ga2Zn)"}, "limiting_steps": [{"step": "the film rearranges about the defect", "top": "a saddle", "sites": ["GaZn2"], "H_moves_Å": 1.02, "film's_change": {"furthest_move": "O by 1.17 Å", "move_over_0.5_Å": "2 O", "bonds_made": "1 Ga–O and 2 Zn–O"}, "hydrogen": [{"nearest_O_Å": 0.97, "next_O_Å": 2.05, "between_those_O_Å": 2.77, "nearest_O's_metals": "Ga at 1.84 Å (4 O), Zn at 1.93 Å (4 O)", "Bader_charge_e": 0.61}], "atoms_within_3.5_Å_of_the_moving_H_xyz": "H 0.00 0.00 0.00; O 0.81 0.48 -0.24; O -0.84 -0.30 1.84; Zn -1.60 1.16 1.12; Ga 2.22 -0.35 0.61; O -1.56 -0.03 -1.87; Zn 0.94 1.74 -1.69; O 2.26 -2.04 0.02; Ga -2.69 -1.22 -1.07; Ga 0.39 -0.71 3.09; O -2.48 2.12 -0.26; Zn -0.30 -0.76 -3.22; O 2.20 -0.50 2.46; O -3.35 -0.47 0.52", "imaginary_wavenumber_cm⁻¹": 215, "over_the_lowest_site_eV": {"r²SCAN": 1.38, "HSE06": 1.49, "DD-PBE0": 1.57, "HISS": 1.64, "HSE06, relaxed": 1.5}, "prefactor_from_r²SCAN's_lowest_site_THz": {"100 °C": 8900.0, "200 °C": 7700.0, "300 °C": 7200.0, "400 °C": 7000.0}, "share_of_the_network's_resistance_in_r²SCAN": {"100 °C": "36%", "400 °C": "9%"}}, {"step": "the proton moves to another O", "top": "a saddle", "sites": ["Ga2Zn", "Ga2Zn"], "H_moves_Å": 1.6, "film's_change": {"furthest_move": "O by 0.73 Å", "move_over_0.5_Å": "1 O and 1 Ga", "bonds_broken": "1 Ga–O"}, "hydrogen": [{"nearest_O_Å": 1.154, "next_O_Å": 1.33, "between_those_O_Å": 2.39, "nearest_O's_metals": "Ga at 1.93 Å (4 O), Ga at 1.95 Å (4 O), Zn at 2.13 Å (4 O)", "Bader_charge_e": 0.62}], "atoms_within_3.5_Å_of_the_moving_H_xyz": "H 0.00 0.00 0.00; O -0.88 -0.13 -0.73; O 0.83 -0.53 0.89; Ga -1.47 -1.42 0.61; Ga 2.03 -1.11 -0.37; Ga -0.21 -0.99 -2.33; Zn 1.57 0.52 2.30; O 1.01 -2.13 -1.59; O -2.05 -0.34 1.98; O 2.56 0.33 -1.29; Zn -2.37 1.34 -1.13; O 0.97 2.83 -0.57; O -2.07 2.23 0.55; Zn 1.57 1.74 -2.12; O 0.42 0.44 -3.21; O -1.06 -3.02 1.36", "imaginary_wavenumber_cm⁻¹": 810, "over_the_lowest_site_eV": {"r²SCAN": 1.47, "HSE06": 1.56, "DD-PBE0": 1.65, "HISS": 1.78, "HSE06, relaxed": 1.56}, "prefactor_from_r²SCAN's_lowest_site_THz": {"100 °C": 140000.0, "200 °C": 55000.0, "300 °C": 32000.0, "400 °C": 22000.0}, "share_of_the_network's_resistance_in_r²SCAN": {"100 °C": "21%", "400 °C": "14%"}}, {"step": "the film rearranges about the defect", "top": "a saddle", "sites": ["Ga2Zn"], "H_moves_Å": 0.2, "film's_change": {"furthest_move": "Ga by 1.18 Å", "move_over_0.5_Å": "1 Ga and 1 Zn", "bonds_broken": "1 Ga–O and 1 Zn–O", "bonds_made": "1 Ga–O and 1 Zn–O"}, "hydrogen": [{"nearest_O_Å": 0.988, "next_O_Å": 1.68, "between_those_O_Å": 2.66, "nearest_O's_metals": "Ga at 1.85 Å (4 O), Zn at 2.03 Å (6 O), Zn at 2.31 Å (5 O)", "Bader_charge_e": 0.63}], "atoms_within_3.5_Å_of_the_moving_H_xyz": "H 0.00 0.00 0.00; O -0.13 0.85 0.50; O 0.57 -1.39 -0.76; Ga -0.48 0.17 2.19; Ga 1.00 -0.30 -2.18; O -2.20 -0.94 1.00; Zn -1.14 -1.83 -1.68; Zn -1.17 2.48 -0.10; Zn 1.65 2.27 0.85; O -0.76 -0.19 -2.85; O 1.69 1.36 -2.30; O 1.46 1.28 2.56; O 0.20 -1.31 2.95; Ga 1.74 -2.77 -0.24; O 0.60 3.36 -0.48", "imaginary_wavenumber_cm⁻¹": 138, "over_the_lowest_site_eV": {"r²SCAN": 1.28, "HSE06": 1.42, "DD-PBE0": 1.54, "HISS": 1.76, "HSE06, relaxed": 1.42}, "prefactor_from_r²SCAN's_lowest_site_THz": {"100 °C": 1200.0, "200 °C": 800.0, "300 °C": 650.0, "400 °C": 570.0}, "share_of_the_network's_resistance_in_r²SCAN": {"100 °C": "12%", "400 °C": "14%"}}, {"step": "the proton moves to another O", "top": "a saddle", "sites": ["GaZn2", "Ga2Zn"], "H_moves_Å": 1.59, "film's_change": {"furthest_move": "Ga by 0.41 Å"}, "hydrogen": [{"nearest_O_Å": 1.239, "next_O_Å": 1.25, "between_those_O_Å": 2.37, "nearest_O's_metals": "Ga at 1.90 Å (4 O), Zn at 2.05 Å (4 O), Ga at 2.09 Å (5 O)", "Bader_charge_e": 0.6}], "atoms_within_3.5_Å_of_the_moving_H_xyz": "H 0.00 0.00 0.00; O 0.90 -0.84 0.15; O -0.36 1.16 0.28; Ga 1.26 0.92 1.22; Ga 0.25 -2.32 1.16; Zn -0.01 2.38 -1.26; Zn 1.07 -2.17 -1.40; Zn -2.19 1.61 1.24; O -2.44 0.64 -1.68; O -0.53 -3.00 -0.39; O 2.69 1.49 0.19; O -0.79 -1.67 2.48; O 1.26 0.09 2.84; Zn -1.13 -0.08 -2.95; O 0.26 1.39 -2.92", "imaginary_wavenumber_cm⁻¹": 1183, "over_the_lowest_site_eV": {"r²SCAN": 1.39, "HSE06": 1.51, "DD-PBE0": 1.65, "HISS": 1.88, "HSE06, relaxed": 1.51}, "prefactor_from_r²SCAN's_lowest_site_THz": {"100 °C": 140000.0, "200 °C": 36000.0, "300 °C": 17000.0, "400 °C": 10000.0}, "share_of_the_network's_resistance_in_r²SCAN": {"100 °C": "5%", "400 °C": "10%"}, "sets_the_barrier_in": ["r²SCAN"]}, {"step": "the proton moves to another O", "top": "a saddle", "sites": ["Ga2Zn", "Ga2Zn"], "H_moves_Å": 1.98, "film's_change": {"furthest_move": "Zn by 1.06 Å", "move_over_0.5_Å": "1 Zn, 1 Ga and 1 O", "bonds_broken": "1 Ga–O and 3 Zn–O", "bonds_made": "1 Ga–O and 1 Zn–O"}, "hydrogen": [{"nearest_O_Å": 1.181, "next_O_Å": 1.25, "between_those_O_Å": 2.43, "nearest_O's_metals": "Ga at 1.83 Å (4 O), Zn at 2.01 Å (4 O)", "Bader_charge_e": 0.62}], "atoms_within_3.5_Å_of_the_moving_H_xyz": "H 0.00 0.00 0.00; O 0.71 -0.39 0.86; O -0.75 0.55 -0.83; Ga 0.40 1.15 1.79; Zn -0.31 -0.51 -2.37; O 0.69 -1.95 -1.51; Zn -0.45 -1.57 2.00; Ga -1.41 2.22 -1.00; O 0.31 2.71 0.88; O -1.12 0.30 2.67; Zn 2.39 -1.33 -1.10; Ga 0.07 -3.29 -0.49; O -1.02 -3.07 0.95; O 2.67 0.49 -2.09", "imaginary_wavenumber_cm⁻¹": 624, "over_the_lowest_site_eV": {"r²SCAN": 1.37, "HSE06": 1.54, "DD-PBE0": 1.69, "HISS": 1.91, "HSE06, relaxed": 1.54}, "prefactor_from_r²SCAN's_lowest_site_THz": {"100 °C": 77000.0, "200 °C": 25000.0, "300 °C": 13000.0, "400 °C": 8200.0}, "share_of_the_network's_resistance_in_r²SCAN": {"100 °C": "3%", "400 °C": "8%"}, "sets_the_barrier_in": ["HSE06", "HSE06, relaxed"]}, {"step": "the film rearranges about the defect", "top": "a saddle", "sites": ["Ga2Zn"], "H_moves_Å": 0.18, "film's_change": {"furthest_move": "Ga by 0.97 Å", "move_over_0.5_Å": "1 Ga and 1 Zn", "bonds_broken": "3 Ga–O and 2 Zn–O", "bonds_made": "1 Ga–O and 1 Zn–O"}, "hydrogen": [{"nearest_O_Å": 0.976, "next_O_Å": 2.25, "between_those_O_Å": 3.12, "nearest_O's_metals": "Ga at 1.91 Å (5 O), Zn at 2.14 Å (4 O)", "Bader_charge_e": 0.61}], "atoms_within_3.5_Å_of_the_moving_H_xyz": "H 0.00 0.00 0.00; O 0.79 0.48 -0.31; O -2.15 0.05 0.64; Ga 0.31 2.29 -0.63; O -1.01 -2.23 -0.74; Zn 1.51 -0.59 -2.03; O 0.50 0.06 2.73; Ga 1.93 0.91 1.82; Zn -2.51 -1.01 -1.01; O -0.97 2.68 0.66; O -0.43 2.08 -2.39; Ga -2.44 1.73 1.28; O 2.43 -1.95 -1.05; Zn 1.43 -1.77 2.38; O 1.88 2.56 1.03; O 3.01 -0.57 1.58; O 0.73 -3.13 1.24", "imaginary_wavenumber_cm⁻¹": 134, "over_the_lowest_site_eV": {"r²SCAN": 1.3, "HSE06": 1.51, "DD-PBE0": 1.69, "HISS": 1.96, "HSE06, relaxed": 1.51}, "prefactor_from_r²SCAN's_lowest_site_THz": {"100 °C": 37000.0, "200 °C": 23000.0, "300 °C": 18000.0, "400 °C": 16000.0}, "share_of_the_network's_resistance_in_r²SCAN": {"100 °C": "1%", "400 °C": "1%"}, "sets_the_barrier_in": ["DD-PBE0"]}, {"step": "the proton moves to another O, with its O–H bond whole at the top", "top": "a saddle", "sites": ["Ga3", "Ga2Zn"], "H_moves_Å": 2.32, "film's_change": {"furthest_move": "O by 0.89 Å", "move_over_0.5_Å": "1 O", "bonds_made": "1 Ga–O"}, "hydrogen": [{"nearest_O_Å": 0.977, "next_O_Å": 2.01, "between_those_O_Å": 2.71, "nearest_O's_metals": "Ga at 1.88 Å (4 O), Ga at 1.91 Å (4 O)", "Bader_charge_e": 0.58}], "atoms_within_3.5_Å_of_the_moving_H_xyz": "H 0.00 0.00 0.00; O 0.00 0.04 -0.98; O -0.48 1.47 1.28; O 0.49 -1.39 1.43; Ga -1.88 -0.08 -0.99; Ga 1.86 0.49 -1.04; Ga 0.74 0.38 2.02; O 2.26 0.54 0.80; O -2.34 -1.31 0.27; Ga -0.96 -2.43 0.90; O -2.69 1.52 -0.77; Ga -0.53 3.14 0.58; O 2.49 -1.02 -1.83; O -0.21 -3.26 -0.61; O -2.12 -0.95 -2.55; O 2.23 2.17 -1.59", "imaginary_wavenumber_cm⁻¹": 705, "over_the_lowest_site_eV": {"r²SCAN": 1.65, "HSE06": 1.7, "DD-PBE0": 1.76, "HISS": 1.82, "HSE06, relaxed": 1.69}, "prefactor_from_r²SCAN's_lowest_site_THz": {"100 °C": 1100.0, "200 °C": 930.0, "300 °C": 890.0, "400 °C": 880.0}, "share_of_the_network's_resistance_in_r²SCAN": {"100 °C": "0%", "400 °C": "0%"}, "sets_the_barrier_in": ["HISS"]}], "long-range_barrier_eV": {"r²SCAN": 1.39, "HSE06": 1.54, "DD-PBE0": 1.69, "HISS": 1.82, "HSE06, relaxed": 1.54}, "its_range_across_methods": {"eV": 0.43, "percent_of_their_mean": 27}, "that_barrier_plus_the_lowest_site's_formation_energy_eV": {"r²SCAN": 0.62, "HSE06": 0.93, "DD-PBE0": 1.53, "HISS": 1.36, "HSE06, relaxed": 0.95}, "level_(+1/−1)_between_the_lowest_forms,_with_H⁻_alone_at_−1,_from_the_conduction_edge_eV": {"r²SCAN": 0.57, "HSE06": 0.41, "DD-PBE0": -0.1, "HISS": 0.13, "HSE06, relaxed": 0.39}, "that_level_with_the_lower_of_H⁻_and_a_hydroxyl_beside_two_trapped_electrons_eV": {"r²SCAN": 0.46, "HSE06": 0.27, "DD-PBE0": -0.23, "HISS": 0.03, "HSE06, relaxed": 0.24}, "methods_agree_on_that_one's_sign": false, "diffusivity": {"100 °C": {"log10_of_D_in_cm²/s": {"HSE06": -18.9, "DD-PBE0": -20.2, "HISS": -22.9, "HSE06, relaxed": -18.9}, "range_in_decades": 4.5, "log10_of_D_at_the_edge": {"HSE06": -18.9, "DD-PBE0": -28.0, "HISS": -24.1, "HSE06, relaxed": -18.9}, "proton's_over_deuteron's_in_r²SCAN": 1.9}, "200 °C": {"log10_of_D_in_cm²/s": {"r²SCAN": -14.8, "HSE06": -15.2, "DD-PBE0": -16.1, "HISS": -18.0, "HSE06, relaxed": -15.2}, "range_in_decades": 3.2, "log10_of_D_at_the_edge": {"r²SCAN": -14.8, "HSE06": -15.2, "DD-PBE0": -22.2, "HISS": -19.2, "HSE06, relaxed": -15.2}, "proton's_over_deuteron's_in_r²SCAN": 1.8}, "300 °C": {"log10_of_D_in_cm²/s": {"r²SCAN": -12.5, "HSE06": -12.8, "DD-PBE0": -13.4, "HISS": -14.7, "HSE06, relaxed": -12.8}, "range_in_decades": 2.3, "log10_of_D_at_the_edge": {"r²SCAN": -12.5, "HSE06": -12.8, "HSE06, relaxed": -12.8}, "proton's_over_deuteron's_in_r²SCAN": 1.7}, "400 °C": {"log10_of_D_in_cm²/s": {"r²SCAN": -10.9, "HSE06": -11.2, "DD-PBE0": -11.6, "HISS": -12.6, "HSE06, relaxed": -11.2}, "range_in_decades": 1.7, "log10_of_D_at_the_edge": {"r²SCAN": -10.9, "HSE06": -11.2, "DD-PBE0": -15.7, "HISS": -13.8, "HSE06, relaxed": -11.2}, "proton's_over_deuteron's_in_r²SCAN": 1.6}}, "Arrhenius_fit_of_D": {"activation_energy_eV": {"r²SCAN": 1.25, "HSE06": 1.28, "DD-PBE0": 1.43, "HISS": 1.72, "HSE06, relaxed": 1.29}, "log10_of_D0_in_cm²/s": {"r²SCAN": -1.5, "HSE06": -1.6, "DD-PBE0": -0.9, "HISS": 0.4, "HSE06, relaxed": -1.5}}, "notes": ["The defect was undone at 25 minima of charge +1, and the film gained under 0.05 eV at each, in r²SCAN.", "At 1 of the converged sites and tops the run in relaxed HSE06 failed or moved away, so the HSE06 single point stands in, plus the others' mean change on relaxing."], "run_times": ["rough r²SCAN relaxations of a search, in our DFT code, 30 runs (168 atoms): 37 to 834 s each on 4 vCPUs (AMD EPYC, Intel Xeon).", "rough r²SCAN searches for saddles, from guesses or nudged elastic bands, with their descents, in our DFT code, 332 runs (169 atoms): 107 to 4,679 s each on 4 vCPUs (AMD EPYC, Intel Xeon).", "rough r²SCAN searches for saddles, from guesses or nudged elastic bands, with their descents, in our DFT code, 6 runs (169 atoms): 79 to 729 s each on 8 vCPUs (AMD EPYC, Intel Xeon).", "rough r²SCAN relaxations of a search, in our DFT code (168 atoms): 68 s on 8 vCPUs (AMD EPYC).", "r²SCAN relaxation and single point, in our DFT code, 5 runs (169 atoms): 144 to 458 s each on 8 vCPUs (AMD EPYC, Intel Xeon).", "single points in HSE06, DD-PBE0, HISS, with the search for lower states, in our DFT code, 21 runs (168 to 169 atoms): 39 to 68 s each on one H100.", "HSE06 relaxation and single point, in our DFT code, 6 runs (169 atoms): 22 to 38 s each on one H100.", "the whole cell's rough r²SCAN force constants, by finite differences, in our DFT code, 19 runs (169 atoms): 122 to 209 s each on one H100.", "r²SCAN saddle search and single point, in our DFT code, 13 runs (169 atoms): 191 to 680 s each on 8 vCPUs (AMD EPYC, Intel Xeon).", "HSE06 saddle search and single point, in our DFT code, 12 runs (169 atoms): 27 to 42 s each on one H100.", "the molecule H₂ in each method, in our DFT code (2 atoms): 56 s on one H200.", "r²SCAN relaxation and single point, in our DFT code, 3 runs (168 to 169 atoms): 16 to 24 s each on one H100."]}